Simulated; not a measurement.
{"formula": "BaSrIr2N2", "space_group": "P-4m2", "property": "plasma frequency and Fermi velocity", "method": {"name": "r²SCAN", "program": "The DFT code and BoltzTraP2 26.3.1", "known_error": "In our tests on 28 metals, its plasma frequencies missed the measured ones by 13% in the median and were mostly too high, most of all in the magnets Fe and FeSn, at 1.7 and 2.6 times the measured."}, "notes": ["BoltzTraP2 interpolated the bands from 405 irreducible k-points. The sums over the Fermi surface are at 300 K, without spin–orbit coupling. The plasma frequency is Drude's, unscreened. All electrons are taken to have one mean free path λ, which isn't calculated. Correlations that make electrons heavier are left out."], "structure": {"cell": {"a": 3.765, "c": 8.302}, "sites": [["Ba", "1a", 0, 0, 0], ["Sr", "1d", 0, 0, 0.5], ["Ir", "2f", 0.5, 0.5, 0.2654], ["N", "2g", 0, 0.5, 0.2654]], "relaxed_in": "r²SCAN", "starting_structure": "a calculated one from the Open Quantum Materials Database"}, "values": {"plasma_frequency_eV": 5.3, "rms_fermi_velocity_1e5_m_per_s": 8.18, "resistivity_times_mean_free_path_1e-16_ohm_m2": 15.2, "lowest_plasma_frequency_eV": 1.73, "highest_plasma_frequency_eV": 6.37, "resistivity_times_mean_free_path_along_best_axis_1e-16_ohm_m2": 10.8, "resistivity_times_mean_free_path_along_worst_axis_1e-16_ohm_m2": 77.6}, "ground_state": {"method": "r²SCAN", "program": "dft", "energy_above_hull_meV_per_atom": 20, "magnetic_order": "none"}, "notes_on_the_results": {"notes": ["The plasma frequency is 6.37 eV in the ab plane and 1.73 along c, with a root mean square of 5.30. On their own k-mesh, these sums have 0.32 states per eV and atom at the Fermi level.", "The resistivity times λ is 10.8 × 10⁻¹⁶ Ω m² in the ab plane and 77.6 along c, with a harmonic mean of 15.2."]}, "run_times": {"this_property": ["r²SCAN single point with band energies, 2 runs (6 atoms, 384 k-points): 14 s (bands at 168 k-points) and 15 s (bands at 72 k-points) on 4 vCPUs (AMD EPYC).", "r²SCAN single point with band energies, 3 runs (6 atoms, 384 k-points): from 10 s (bands at 405 k-points) to 13 s (bands at 320 k-points) on 16 vCPUs (AMD EPYC), summing to 34 s.", "BoltzTraP2, band interpolation and Boltzmann transport, 3 runs (6 atoms, 6 bands): from 11 s (168 irreducible k-points) to 14 s (72 irreducible k-points) on 4 vCPUs (AMD EPYC), summing to 38 s.", "Together these used 14 vCPU-minutes."]}}